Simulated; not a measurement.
{"formula": "MgB12C2", "space_group": "Imma", "property": "band gap under pressure", "method": {"name": "r²SCAN, from cells of slightly less and more volume with the shape and atoms relaxed, at 0 K", "program": "dft", "known_error": "In our tests of r²SCAN on nine mostly stiff crystals without moments, the gap's dE/d ln V was on average 1.0 eV from the measured one and its dE/dP 7 meV per GPa, though a soft crystal's error per GPa can be many times that."}, "notes": ["The remaining notes are on the crystal's structure and ground state.", "The gap in r²SCAN is typically 20 to 30% too narrow, by our tests."], "caution": "Some of these results are doubtful; see the notes after them.", "structure": {"cell": {"a": 5.603, "b": 9.802, "c": 7.915}, "sites": [["Mg", "4e", 0, 0.25, 0.1379], ["B", "8h", 0, 0.0936, 0.6814], ["B", "8h", 0, 0.1671, 0.4794], ["B", "16j", 0.1615, 0.064, 0.3396], ["B", "16j", 0.2396, 0.085, 0.948], ["C", "8h", 0, 0.1619, 0.871]], "relaxed_in": "r²SCAN", "starting_structure": "a calculated one from the Materials Project"}, "values": {"gap_slope_with_pressure_meV_per_GPa": -3.8, "gap_slope_with_log_volume_eV": 0.89, "least_direct_gap_slope_with_log_volume_eV": -0.08, "hydrostatic_bulk_modulus_GPa": 234}, "ground_state": {"method": "r²SCAN", "program": "dft", "energy_above_hull_meV_per_atom": 0, "band_gap_eV": 2.41, "magnetic_order": "none"}, "notes_on_the_results": {"notes": ["With 2% less and more volume (steps of 0.02 in ln V), and the shape and atoms relaxed, the pressure changes by +4.87 and −4.50 GPa, which is a bulk modulus of 234 GPa. Each 1% of volume changes a by 0.34%, b by 0.36% and c by 0.30%.", "The r²SCAN gap changes by −18 meV when squeezed and by +17 meV when stretched, so dE/d ln V is 0.89 eV and dE/dP is −3.8 meV per GPa.", "The least direct gap changes by +2 meV when squeezed and by −1 meV when stretched, so its dE/d ln V is −0.08 eV and its dE/dP is 0.3 meV per GPa.", "A slope of under 1 eV in the volume is within the method's error, so even its sign is unsure."]}, "run_times": {"this_property": ["r²SCAN relaxation in a fixed cell, 6 runs (30 atoms, 192 k-points): from 12 s (2 steps) to 44 s (6 steps) on 16 vCPUs, summing to 2.8 min.", "r²SCAN single point with band energies, 3 runs (30 atoms, 45 k-points): from 3 s to 8 s (both of those: bands at 48 k-points) on 16 vCPUs (AMD EPYC), summing to 16 s.", "Together these used 49 vCPU-minutes."]}}